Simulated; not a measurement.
{"formula": "YAu2In", "space_group": "Fm-3m", "property": "orbital make-up of the electronic states", "method": {"name": "r²SCAN, with Löwdin's projections of the states", "program": "our DFT code", "known_error": "In our tests on 61 crystals, our DFT code and VASP agreed within 0.05 eV on a centre and 1 point on a share nine times in ten, but another choice of orbitals often changes a share by 10 to 60% of itself, and typically moves a centre by 0.1 eV, or by 0.3 for an early metal's d and 0.7 for a metal's p."}, "notes": ["Our DFT code projects the states on free atoms' orbitals, made orthogonal by Löwdin's method, and our own script averages over energy, so counts and shares are approximate.", "A shell's centre is the mean energy of the middle 80% of its filled states, over all its element's atoms, and its marks are the means around their 10% and 90% points. Its count includes its share of the bonds, so a formally empty shell has one too.", "Energies are from the Fermi level, and states are counted down to −12 eV, or −17 for Y 4d, In 5s and In 5p. A shell may have gaps between its marks, so its centre is a mean and needn't be a level. Weight in a distant band can pull a mark far out, and the centre too.", "Densities of states are of both spins, and are converged to about 5%, except beside narrow peaks and in dips. Those at the Fermi level are averaged over about 0.1 eV, so beside a steep edge they take in its tail.", "The rest of the states lies in shells that aren't named, such as most elements' outer s, or in no orbital, as between the atoms. Most metals' empty p shells aren't projected on, so their neighbours' counts and shares take in part of that weight.", "The d shell of Y is wide enough to take in part of the neighbours' states, so its weight in the filled states and at the Fermi level can be too high.", "These states are calculated without spin–orbit coupling, which would split Au 5d and In 5p."], "values": {"filled_shells": {"Y 4d": {"electrons_per_atom": 2.3, "centre_eV": -2.95, "lower_mark_eV": -6.3, "upper_mark_eV": -0.3}, "Au 5d": {"electrons_per_atom": 9.6, "centre_eV": -4.84, "lower_mark_eV": -5.7, "upper_mark_eV": -3.7}, "In 5s": {"electrons_per_atom": 1.3, "centre_eV": -5.92, "lower_mark_eV": -8.2, "upper_mark_eV": -1.6}, "In 5p": {"electrons_per_atom": 2.5, "centre_eV": -3.1, "lower_mark_eV": -6.2, "upper_mark_eV": -0.4}}, "states_at_the_fermi_level_per_eV_per_atom": 0.39, "mean_states_per_eV_per_atom_in_ranges_from_the_fermi_level": {"−1.5 to 0 eV": 0.42, "−0.3 to 0 eV": 0.48, "0 to 0.3 eV": 0.32, "0 to 1.5 eV": 0.32}, "shares_at_the_fermi_level_percent": {"Y 4d": 44, "In 5p": 30, "Au 5d": 11, "In 5s": 2, "the rest": 14}, "states_at_the_fermi_level_per_eV_per_atom_of_its_element": {"Y 4d": 0.68, "Au 5d": 0.083, "In 5s": 0.035, "In 5p": 0.47}}, "structure": {"cell": {"a": 6.951}, "sites": [["Y", "4a", 0, 0, 0], ["Au", "8c", 0.25, 0.25, 0.25], ["In", "4b", 0.5, 0.5, 0.5]], "relaxed_in": "r²SCAN", "starting_structure": "a measured one from the Crystallography Open Database"}, "ground_state": {"method": "r²SCAN", "program": "our DFT code", "energy_above_hull_meV_per_atom": 0, "magnetic_order": "none"}, "notes_on_the_results": {"notes": ["Within 1.5 eV of the Fermi level the density of states, per eV and atom and averaged over about 0.1 eV, is highest (0.55) at +1.25 eV. It stays above half of that from +0.93 to +1.43 eV. Within 1.5 eV of the Fermi level it is lowest (0.20) at the upper end of that range."]}, "run_times": {"this_property": ["Our DFT code, r²SCAN single point with density of states (4 atoms, 9×9×9 k-mesh, 16×16×16 k-mesh for the density of states): 9 s on 4 vCPUs (AMD EPYC)."]}}